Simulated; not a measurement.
{"formula": "K7Au3O2", "space_group": "I4/mmm", "property": "relaxed structure and formation energy", "method": {"name": "r²SCAN", "program": "our DFT code", "known_error": "On alloys and other crystals with few anions or none in our tests, it missed measured formation enthalpies by 0.05 eV per atom and volumes by 1.5% on average. Its competing phases and elements may have used any of our builds. Put on one zero, their energies agreed within 0.13 meV per atom in nine of ten, but about one magnetic run in fifty ended in another state."}, "notes": ["A learned potential took the relaxation's first steps, and DFT finished it. No distortion of lower symmetry was looked for, except any that an order of spins or orbitals brings, so the crystal may be unstable against one.", "The values with spin–orbit coupling rest on a further run, with no atom moved. All the others leave it out. In our tests on six compounds, our DFT code and VASP differed by 0.01 eV per atom on average in the coupling's effect on the formation energy.", "The hull is built from a list of measured and predicted phases of these elements, in the same method. Most of those were relaxed by a learned potential and then loosely by DFT, which in a few left the potential's cell as it was.", "In our tests the cohesive energies of 22 transition metals missed by 0.4 eV per atom on average, and a compound carries its elements' errors in proportion.", "A label such as K1 counts that element's sites, in the structure's order.", "The formation energy is relative to bcc K, fcc Au and O₂ molecules.", "Our list of phases has no other structure of this formula, so none was compared.", "In an intermetallic compound, boride, carbide or silicide of a transition metal, the gap in r²SCAN can be too wide as well as too narrow."], "structure": {"cell": {"a": 5.206, "c": 26.948}, "sites": [["K", "2a", 0, 0, 0], ["K", "4e", 0, 0, 0.1922], ["K", "8g", 0, 0.5, 0.0957], ["Au", "2b", 0, 0, 0.5], ["Au", "4e", 0, 0, 0.317], ["O", "4e", 0, 0, 0.0978]], "relaxed_in": "r²SCAN", "before_relaxation": {"source": "a calculated one from the Alexandria database", "space_group": "I4/mmm", "cell": {"a": 5.301, "c": 27.563}, "sites": [["K", "2a", 0, 0, 0], ["K", "4e", 0, 0, 0.1915], ["K", "8g", 0, 0.5, 0.0961], ["Au", "2b", 0, 0, 0.5], ["Au", "4e", 0, 0, 0.3159], ["O", "4e", 0, 0, 0.0975]]}}, "values": {"formation_energy_eV_per_atom": -0.731, "energy_above_hull_meV_per_atom": 20, "cohesive_energy_eV_per_atom": 2.56, "band_gap_eV": 0.82, "gap_is_direct": false, "least_direct_gap_eV": 0.89, "density_g_per_cm3": 4.08, "volume_Å3_per_atom": 30.44, "magnetic_order": "none", "formation_energy_with_spin_orbit_eV_per_atom": -0.698, "band_gap_with_spin_orbit_eV": 0.76, "least_direct_gap_with_spin_orbit_eV": 0.84, "dimensions_of_bonding": 3, "is_polar": false, "nearest_neighbours_Å": {"K–O": 2.55, "K–Au": 3.36}, "neighbours": {"K1": "2 O at 2.63 Å (180° apart), 8 K at 3.67 Å and 4 Au at 3.68 Å", "K2": "1 O at 2.55 Å, 5 Au (1 at 3.36 and 4 at 3.69 Å) and 4 K at 3.68 Å", "K3": "2 O at 2.60 Å (178° apart), 4 Au (2 at 3.51 and 2 at 3.67 Å) and 8 K (2 at 3.67 and 6 at 3.68 Å)", "Au1": "12 K (8 at 3.67 and 4 at 3.68 Å) [cuboctahedron]", "Au2": "9 K (1 at 3.36, 4 at 3.51 and 4 at 3.69 Å)", "O": "6 K (1 at 2.55, 4 at 2.60 and 1 at 2.63 Å) [OK₆ octahedron]"}, "lowest_mixture_of_other_formulas": [{"formula": "KAu", "space_group": "Cmcm", "share_of_atoms": 0.5, "formation_energy_eV_per_atom": -0.336, "structure_is_from": "Alexandria"}, {"formula": "K2O", "space_group": "Fm-3m", "share_of_atoms": 0.5, "formation_energy_eV_per_atom": -1.167, "structure_is_from": "the Materials Project"}], "energy_above_that_mixture_meV_per_atom": 20}, "notes_on_the_results": {"notes": ["The relaxed crystal is itself among the listed phases, one from Alexandria.", "No moments survive from a start with parallel spins.", "The band gap is indirect, from the zone-boundary point k = (0, 0, 1) to the zone-boundary point k = (0.5, 0, 0.5). The least direct gap lies at the zone-boundary point k = (0.5, 0, 0.5). Here k is in the reciprocal axes of the conventional cell."]}, "run_times": {"relaxation_and_ground_state": ["The learned potential PET-MAD, first guess at the structure, which DFT may not use (12 atoms): 10 s on 4 vCPUs (AMD EPYC).", "Our DFT code, r²SCAN single point, 3 runs (12 atoms): from 7 s (49 k-points) to 13 s (25 k-points, spin-polarised) on 4 vCPUs (Intel Xeon 6975P-C), summing to 28 s.", "Our DFT code, r²SCAN relaxation (12 atoms, 25 k-points, 4 steps): 3 s on one H100 GPU.", "Our DFT code, r²SCAN single point with band energies, 3 runs (12 atoms, 72 k-points): from 21 s (bands at 29 k-points) to 48 s (bands at 57 k-points) on 4 vCPUs (Intel Xeon), summing to 96 s.", "Our DFT code, r²SCAN+SOC single point with band energies (12 atoms, 49 k-points, bands at 8 k-points): 9 s on 16 vCPUs (Intel Xeon 6975P-C).", "Together these used 11 vCPU-minutes and 3 s of an H100."]}}